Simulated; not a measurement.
{"formula": "Mg2C", "space_group": "Fm-3m", "property": "point defect", "of": {"defect": "Al on C's site"}, "method": {"name": "HSE06 supercell at one k-point, with the atoms held where r²SCAN left them after a search in PBEsol, and corrected for its size", "program": "VASP 6.6.1, with our DFT code for the band gap and the permittivities, and pydefect 0.10.1 for the correction", "known_error": "Only two deep acceptors' levels were checked, which were 0.06 and 0.13 eV deeper than measured."}, "notes": ["Each charge's spin was chosen at a k-point that splits degenerate levels, and in PBEsol unless another came close there, so a higher one may be the true one. Only the nearest neighbours are listed, so longer bonds may be left out.", "The remaining notes are on the crystal's structure and ground state.", "The gap in r²SCAN is typically 20 to 30% too narrow, by our tests."], "structure": {"cell": {"a": 5.422}, "sites": [["Mg", "8c", 0.25, 0.25, 0.25], ["C", "4a", 0, 0, 0]], "relaxed_in": "r²SCAN", "starting_structure": "a calculated one from the Materials Cloud three-dimensional crystals database, as copied in the data set Massive Atomic Diversity"}, "values": {"host_band_gap_eV": 1.4, "stable_charges": [2, 1, 0, -1], "transition_levels": [{"charges": "+2/+1", "above_valence_band_eV": 0.39, "below_conduction_band_eV": 1.01}, {"charges": "+1/0", "above_valence_band_eV": 0.74, "below_conduction_band_eV": 0.66}, {"charges": "0/-1", "above_valence_band_eV": 1.05, "below_conduction_band_eV": 0.35}]}, "ground_state": {"method": "r²SCAN", "program": "our DFT code", "energy_above_hull_meV_per_atom": 161, "magnetic_order": "none"}, "notes_on_the_results": {"notes": ["Charges from +3 to −1 were calculated, in a supercell of 60 atoms whose images lie 10.1 Å apart. There, at one mean-value k-point, away from Γ, VASP relaxed 16 defect structures with PBEsol, and then, with r²SCAN, the best at each charge that the defect held. A relaxation stops, often at its first step in the second functional, once it is predicted to gain under 4 meV more in the first or 8 meV in the second, and that gain is counted. One that runs out of steps may have up to 50 meV left. The size correction (after Kumagai and Oba) uses a static permittivity of 15.1.", "VASP then ran HSE06 on five of the defect's structures and on the perfect cell, with the atoms held. Those are the states that were stable in r²SCAN or might become so, and the hybrid hasn't tested any other charge. The valence-band top is the perfect cell's highest level, moved by r²SCAN's step from its k-point to the true top, and the gap of 1.4 eV is HSE06's by our DFT code.", "As the Fermi level rises through the gap, the defect's charge goes from +2 to +1, then 0, then −1. (+2/+1) lies 0.39 eV above the valence-band top and 1.01 eV below the conduction-band bottom. (+1/0) lies 0.74 eV above the valence-band top and 0.66 eV below the conduction-band bottom. (0/−1) lies 1.05 eV above the valence-band top and 0.35 eV below the conduction-band bottom.", "Counting from the valence-band top, the study from r²SCAN's energies, in the same gap, has (+2/+1) at 0.48 eV; (+1/0) at 0.83 eV; (0/−1) at 1.16 eV.", "At a charge of −1, it has 8 Mg at 2.50 Å, where C had 8 Mg at 2.35 Å. At a charge of 0, with one unpaired electron, it has 8 Mg at 2.54 Å, where C had 8 Mg at 2.35 Å. At a charge of +1, with two unpaired electrons, it has 8 Mg at 2.57 Å, where C had 8 Mg at 2.35 Å. At a charge of +2, with three unpaired electrons, it has 8 Mg at 2.60 Å, where C had 8 Mg at 2.35 Å."]}, "run_times": {"this_property": ["Our DFT code, r²SCAN single point (3 atoms, 6×6×6 k-mesh): 4 s on 4 vCPUs (AMD EPYC).", "Our DFT code, HSE06 single point with band energies, 2 runs (3 atoms, 7×7×7 k-mesh): 7 s (bands at 1 k-point) and 10 s (bands at 3 k-points) on 16 vCPUs (AMD EPYC).", "Our DFT code, r²SCAN single point with band energies (3 atoms, 432 k-points, bands at 4 k-points): 4 s on 4 vCPUs (AMD EPYC).", "Our DFT code, r²SCAN DFPT Γ-point phonons, permittivity and Born charges with their ground state (3 atoms, 7×7×7 k-mesh, further k-points of its own for the field's response): 9 s on 4 vCPUs (AMD EPYC).", "pydefect, finite-size charge corrections, 22 runs: 2 to 3 s each on 4 vCPUs, summing to 49 s.", "Its runs, timed or not, include those on the perfect crystal, and the semilocal search for the defect's structures."]}}